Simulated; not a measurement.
{"material": "amorphous Ga₀.₇Al₀.₃O₁.₅ on Si", "family": "amorphous insulators on silicon, germanium and other cubic channels", "design": {"channel": "Si", "host": "Ga", "guest": "Al", "share": 0.3, "nitrogen": 0}, "what": "band alignment of amorphous Ga₀.₇Al₀.₃O₁.₅ and Si(001), as the mean of 10 stacks", "method": "A stack is periodic, with two abrupt interfaces on Si(001), and has no native oxide, interlayer, hydrogen or fixed charge. The insulator has just enough extra anions to take the electrons of the faces' cut bonds. The insulator was melted and quenched between the faces by the learned potential PET-MAD, with every mass set to 25 u, under restraints that keep the channel whole, its back bonds free of anions, the anions apart and the film unpolarised. Then r²SCAN relaxed it for up to about eight steps at one k-point, with the channel's inner planes held, and lined up the two sides by the potentials at their atoms. The insulator's edges are medians over 6 cells of the glass alone, which PET-MAD quenched and r²SCAN relaxed. They are from PBE0 with 1/ε∞ of exact exchange, in one snapshot of PET-MAD's zero-point and 300 K vibrations. The channel's edges are HSE06's at r²SCAN's lattice, with the valence edge raised as spin–orbit coupling raises r²SCAN's. The code is our DFT code, but for the channel's lattice and spin–orbit shift and the glass's ε∞, which are VASP's. The optical permittivity is from r²SCAN in VASP.", "check_against_measurements": {"summary": "This method failed its check, against internal photoemission from one group on 12 channels and photoemission from seven groups on silicon. Between channels, a change in the insulator's conduction edge over the channel's valence edge was 0.68 eV off (root mean square), where 0.5 was allowed and predicting no change gives 0.70. A change of insulator was 0.69 eV off for electrons, against 0.64, and 0.87 for holes, against 0.92. Without silica, both were about twice as far off as predicting no change. Against internal photoemission, the conduction edges of insulators other than silica lay 0.5 eV too low on silicon, on average, and 0.5 eV too high on germanium. Barriers for holes were 0.7 eV too high on average, and Al₂O₃'s and HfO₂'s on silicon 0.9 to 2.3 eV too high. Nine of the alloy channels weren't compared, SiGe among them. The channel's gap, which the barrier for electrons subtracts, is unchecked, as are the density, the permittivity and the bonds.", "properties": {}}, "caveats": ["The potential feels no long-range field, and it sets where the ions near the interface end up, and so the interface's dipole. Melting eight pairs again in r²SCAN moved their mean barriers by up to 0.7 eV, and the standard errors leave that out.", "A stack has a gap if r²SCAN gives it over 0.3 eV at its one k-point. The others are averaged in, and the mean is unsound if they are the majority.", "By our own rule, a cell is partly crystallised if its cations' strongest Bragg peak is over half a perfect crystal's. Glassy ones have 0.15 to 0.4 of it, and some lie between.", "The hybrid's gaps of these glasses can miss those of real films by about 2 eV either way. Silica's is 9.9 eV against a measured 8.9 (Afanas'ev and Stesmans, 2000)."], "percent_of_stacks_with_a_gap": 10.0, "channel_gap_ev": 1.117, "values": {"electron_barrier_ev": null, "hole_barrier_ev": null, "insulator_gap_ev": 5.377, "density_g_cm3": 4.323, "optical_permittivity": 3.113}, "standard_errors_of_sampling": {"electron_barrier_ev": 0.13, "hole_barrier_ev": 0.126, "insulator_gap_ev": 0.1, "density_g_cm3": 0.095, "optical_permittivity": 0.06}, "standard_deviation_between_stacks_ev": 0.358, "with_the_glass_edges_from": {"r2scan": {"electron_barrier_ev": null, "hole_barrier_ev": null}, "hse06": {"electron_barrier_ev": null, "hole_barrier_ev": null}, "dielectric_dependent_pbe0_at_rest": {"electron_barrier_ev": null, "hole_barrier_ev": null}}, "partly_crystallised_but_counted_with_the_rest": {"stacks": "0 of 10", "cells_of_the_glass": "0 of 6"}, "definitions": "The barrier for holes is the channel's valence edge less the insulator's, and that for electrons is the insulator's conduction edge less the channel's. By our own rule, the glass's valence edge passes over one filled level for every 20 anions, which in oxides usually puts it 0.2 to 0.7 eV under the highest, and with nitrogen can put it further. Its conduction edge passes over up to as many empty levels that are spread over fewer than ten atoms.", "notes_on_the_results": {"why_null": "Most of this design's stacks have no gap, so charge can cross their interfaces and pin the line-up. The mean barriers are left null, as are those of each stack with no gap."}, "run_times": ["r²SCAN and HSE06 on the channel's crystal in our DFT code (8 atoms): 26 s on 16 vCPUs (Intel Xeon).", "melt, quench and vibrations of the glass with PET-MAD, 6 runs (125 atoms): 1,262 to 3,240 s each on 4 vCPUs (AMD EPYC, Intel Xeon).", "r²SCAN relaxation of the glass in our DFT code, 6 runs (125 atoms): 113 to 561 s each on 16 vCPUs (AMD EPYC, Intel Xeon).", "levels of the glass in our DFT code, once with HSE06 and twice with dielectric-dependent PBE0, 6 runs (125 atoms): 274 to 1,217 s each on 16 vCPUs (AMD EPYC, Intel Xeon).", "melt and quench of the insulator on the channel with PET-MAD, 10 runs (239 atoms): 563 to 1,585 s each on 16 vCPUs (AMD EPYC, Intel Xeon).", "r²SCAN relaxation of the stack in our DFT code, 10 runs (239 atoms): 117 to 269 s each on 16 vCPUs (AMD EPYC, Intel Xeon)."]}